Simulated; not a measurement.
{"reaction": "[Ru(H₂O)₆]³⁺ + C₂H₄NO₂⁻ ⇌ [Ru(C₂H₄NO₂)(H₂O)₄]²⁺ + 2 H₂O", "what": "Binding of C₂H₄NO₂⁻, to give Ru(III) with 1 × acetohydroxamate, at a net charge of +2", "ligand": {"name": "acetohydroxamate", "as_a_neutral_molecule": "C₂H₅NO₂", "SMILES_without_its_movable_protons,_and_with_its_donors_numbered": "CC(=[O:1])[N-:3][O-:2]"}, "about": "An equilibrium in water at 25 °C and infinite dilution, of the sort that decides what wet etches, cleans and polishes dissolve and keep in solution. A complex here has one central atom, and is given in its lowest form found, with whatever number of bound waters that has. Ions and ligands are crossed to fill series, so many of these species would really precipitate, polymerise or react further, or form too slowly to be seen, and none of that is considered.", "series": ["Binding of C₂H₄NO₂⁻, to give M(III) with 1 × acetohydroxamate, at a net charge of +2", "Binding of L, with a charge of −1, to give Ru(III) with 1 × L, at a net charge of +2", "Binding of C₂H₄NO₂⁻, to give Ru(III) with n × acetohydroxamate, at a net charge of +3 − n"], "method": {"solvent": "There are two models of the water, both inside a continuum. The fuller one gives each solute 12 explicit outer waters, beyond any that are bound to its centre. The other has no outer waters. The continuum has no hydrogen bonds, and hydrates small or highly charged ions too weakly, so without outer waters a reaction that neutralises charge is often too favourable by many powers of ten.", "structures": "The learned potential OrbMol-v2, with a cheap continuum and corrections from DFT, searched the number of bound waters, the donors, the protons' places, the shape and the conformation. The lowest forms were then relaxed in B3LYP-D4 by PySCF, in C-PCM water with SMD's radii, with def2-SVP on H to F, def2-TZVP on heavier atoms (less the main groups' f functions), and diffuse functions on N, chalcogens and halogens. They were ranked by their free energy in ωB97M-V, the main method, less 8 kJ/mol for each bound water, which is our estimate of its gain from outer waters. The lowest was given outer waters, as were any close second and any likely form with one or two more bound waters, which may last only among outer ones. The lowest of those was then taken, by that method and the potential's vibrations, or by DFT's own where those were in doubt. It's used in every method. The model with no outer waters uses the form from which that cluster was begun, which needn't be its own lowest. Except under its clusters, a species is described below as it is with no outer waters.", "outer_waters": "The learned potential searched about 250 arrangements of the outer waters on that form, and B3LYP-D4 relaxed the whole of the likeliest cluster in which the solute keeps its protons and ligands. Its vibrations are from one-sided differences of DFT's forces, less the potential's estimate of their anharmonic error. A solute X has the chemical potential of X(H₂O)₁₂, less that of (H₂O)₁₂ at a twelfth of the liquid's concentration. One minimum so stands for the liquid's many arrangements. Bound waters may come off as it relaxes, which leaves more than 12 outer ones, and those further ones are subtracted at water's own chemical potential. The solute's conformation isn't searched again among the waters, so it may keep an inner hydrogen bond that they would really open. A free ligand, or an ion with only water's ligands, usually has the mean of two or three independent searches. Any CCSD(T) value with outer waters is ωB97M-V's, plus what CCSD(T) changes in the reaction without them, in which each proton is for this counted as H₃O⁺ less H₂O. There is none if a species has another form among the waters.", "free_energies": "All methods share the terms for nuclear motion: a rigid rotor with B3LYP-D4's unscaled harmonic vibrations, from differences of its forces, with Grimme's free-rotor entropy for modes under about 100 cm⁻¹. Small imaginary wavenumbers, which waters' nearly free turns often give, count as real. The terms include the spin's multiplicity and the symmetry number, which for a complex and its clusters is that of its donors on the nearest ideal polyhedron, halved if it's chiral and its ligand isn't. A linear complex has the whole molecule's, if that is larger. Other forms, conformers and orbital degeneracy aren't counted. Solutes are at 1 mol/L, and water is the pure liquid.", "energies": "Final energies are single points by PySCF, in the def2-TZVPD basis with density fitting, in SMD's continuum of water at 25 °C, with SMD18's radii for Br and I and at least 2 Å for each metal. Elements past Kr have def2's scalar-relativistic core potentials, and there is no other relativity, no spin–orbit coupling and no counterpoise correction. The second continuum is C-PCM, with 1.2 times the van der Waals radii (1.32 Å for H, and at least 2.4 Å for metals) and no surface tensions. The values in a vacuum are on the same structures. There most ions with two or more negative charges don't bind their last electrons, which only the basis holds in. Open shells are unrestricted. Several fillings of the centre's open shell were tried where its levels lie close.", "water": "With outer waters, a water molecule's chemical potential is the step from (H₂O)₁₂ to (H₂O)₁₃, by the means of about 16 searches of each. Without them, it's that of one molecule in the continuum, at 55.34 mol/L.", "properties": "Charges, spins and Wiberg's bond orders are of ωB97M-V's orbitals in SMD, in intrinsic atomic orbitals that are built on the free atoms' Hartree–Fock orbitals. The frontier levels are that calculation's too, where the lowest empty one is often a diffuse state, and the dipole is about the centre of mass.", "tests": "Of 464 species that were searched again with twice the starts, 13 came out over 14 kJ/mol lower with outer waters, which is 2.5 powers of ten in a constant, and 13 as much higher. The largest fall was 25 kJ/mol. Of 925 searches of outer waters on ions that had several, 1 ended over 25 kJ/mol above their middle one, or the lower of two. Such a stray is left out, but wouldn't be noticed in a complex with a ligand, which nearly always has only one. In 189 reactions with no outer waters, ωB97M-V/def2-QZVPPD was 2.9 kJ/mol from the main method on average (4.2% of their free energies' mean size). In 189 reactions with no outer waters, ωB97M-V by Psi4 was 0.9 kJ/mol from the main method on average (1.3% of their free energies' mean size).", "runs": "The runs below include those on rival forms, whose warnings needn't apply to the forms that are used."}, "results": [{"model": "with 12 outer waters", "equation": "[Ru(H₂O)₆]³⁺ + C₂H₄NO₂⁻ ⇌ [Ru(C₂H₄NO₂)(H₂O)₄]²⁺ + 2 H₂O", "known_error": "Against 553 binding constants that were measured, or follow from measured constants, ωB97M-V's values with 12 outer waters were 2.5 powers of ten off on average (50% of their mean size), with a mean error of +1.8. The other methods' average misses were: PBE0-D3(BJ) 3.3, r²SCAN-D4 2.9, CCSD(T) 2.5 (on 131). Between like-charged cases that differ only in the ion or the ligand, the 2741 changes were off by 67% of their measured mean size, and 92% of the 1754 of a power of ten or more had the right sign. Within one oxidation state, the 2708 changes were off by 67% of their measured mean size, and 92% of the 1736 of a power of ten or more had the right sign. The check of ωB97M-V, whose marks were 2 powers of ten, 50% and 85%, was missed. For the 172 with a ligand that we class, like this one, as binding by two donors, the mean error was +2.3, with a standard deviation of 1.8. For the 51 with this case's charges, the mean error was +0.3, with a standard deviation of 2.1. For the 3 with this ligand, the mean error was +2.6. Too few have this ion to give an error for those.", "scatter": "Independent searches of one solute's outer waters scatter by about 6 kJ/mol, which here is a standard deviation of about 1.3 in the value.", "log₁₀ K of binding": {"ωB97M-V": 13.6, "PBE0-D3(BJ)": 14.2, "r²SCAN-D4": 14.4}, "agreement": "The 3 methods agree in sign, and span 0.8, or 6% of ωB97M-V's value. They share the structures and the model of the water, whose errors aren't in that spread."}, {"model": "with no outer waters", "equation": "[Ru(H₂O)₆]³⁺ + C₂H₄NO₂⁻ ⇌ [Ru(C₂H₄NO₂)(H₂O)₄]²⁺ + 2 H₂O", "known_error": "Against 553 binding constants that were measured, or follow from measured constants, ωB97M-V's values with no outer waters were 9.3 powers of ten off on average (185% of their mean size), with a mean error of +9.3. The other methods' average misses were: PBE0-D3(BJ) 10.0, r²SCAN-D4 10.1, LC-ωPBE-D3(BJ) 10.4, CCSD(T) 9.1 (on 188). Between like-charged cases that differ only in the ion or the ligand, the 2741 changes were off by 121% of their measured mean size, and 93% of the 1754 of a power of ten or more had the right sign. Within one oxidation state, the 2708 changes were off by 120% of their measured mean size, and 93% of the 1736 of a power of ten or more had the right sign. The check of ωB97M-V, whose marks were 2 powers of ten, 50% and 85%, was missed. For the 172 with a ligand that we class, like this one, as binding by two donors, the mean error was +9.8, with a standard deviation of 4.6. For the 51 with this case's charges, the mean error was +10.5, with a standard deviation of 5.4. For the 3 with this ligand, the mean error was +12.1. Too few have this ion to give an error for those.", "log₁₀ K of binding": {"ωB97M-V": 33.1, "PBE0-D3(BJ)": 34.0, "r²SCAN-D4": 35.7, "LC-ωPBE-D3(BJ)": 33.1}, "agreement": "The 4 methods agree in sign, and span 2.6, or 8% of ωB97M-V's value. They share the structures and the model of the water, whose errors aren't in that spread.", "in_another_continuum": {"ωB97M-V in C-PCM": 46.2}}], "free_energy's_parts_kJ_per_mol": {"ωB97M-V energy in a vacuum": -1550.0, "ωB97M-V SMD solvation": 1390.6, "B3LYP-D4 nuclear motion, with spin and symmetry": -29.7, "total with no outer waters": -189.1, "ωB97M-V change to the model with outer waters": 111.4, "total with 12 outer waters": -77.7}, "species": [{"species": "[Ru(H₂O)₆]³⁺", "spin": "doublet", "spins_tried": ["doublet"], "ωB97M-V_⟨S²⟩": 0.752, "coordination_number": 6, "shape": "octahedral", "bonds_to_the_centre": [{"donor": "H₂O", "B3LYP-D4_lengths_Å": [2.025, 2.026, 2.033, 2.034, 2.084, 2.084], "ωB97M-V_bond_orders": [0.41, 0.41, 0.41, 0.41, 0.35, 0.35]}], "ωB97M-V_charges_e": {"Ru": 1.47, "H₂O, on average": 0.26}, "ωB97M-V_spin_on_the_centre": 0.92, "most_positive_proton": {"on": "O", "ωB97M-V_charge_e": 0.459, "B3LYP-D4_bond_length_Å": 0.975}, "ωB97M-V_levels_eV": {"highest filled": -10.667, "lowest empty": -1.834}, "ωB97M-V_dipole_D": 0.03, "ωB97M-V_SMD_solvation_energy_kJ_per_mol": -1990.6, "B3LYP-D4_zero_point_energy_kJ_per_mol": 409.2, "symmetry_number": 24, "searched": {"relaxations by the learned potential": 396, "constitutions ranked by DFT": 6, "forms that DFT began to relax": 10}, "its_clusters_with_outer_waters": [{"hydrogen_bonds_given_to_the_outer_waters": 12, "hydrogen_bonds_taken_from_them": 2, "ωB97M-V_charge_on_them_e": 0.99, "B3LYP-D4_bonds_to_the_centre_Å": {"H₂O": [2.018, 2.02, 2.039, 2.05, 2.105, 2.11]}, "ωB97M-V_chemical_potential_less_that_with_no_outer_waters_kJ_per_mol": -108.7}, {"hydrogen_bonds_given_to_the_outer_waters": 12, "hydrogen_bonds_taken_from_them": 2, "ωB97M-V_charge_on_them_e": 0.98, "B3LYP-D4_bonds_to_the_centre_Å": {"H₂O": [2.026, 2.027, 2.041, 2.057, 2.096, 2.103]}, "ωB97M-V_chemical_potential_less_that_with_no_outer_waters_kJ_per_mol": -104.3}, {"hydrogen_bonds_given_to_the_outer_waters": 12, "hydrogen_bonds_taken_from_them": 2, "ωB97M-V_charge_on_them_e": 1.02, "B3LYP-D4_bonds_to_the_centre_Å": {"H₂O": [2.021, 2.027, 2.031, 2.058, 2.094, 2.121]}, "ωB97M-V_chemical_potential_less_that_with_no_outer_waters_kJ_per_mol": -104.6}]}, {"species": "C₂H₄NO₂⁻", "spin": "singlet", "the_ligands'_movable_protons_are_on": {"amide N": 1}, "most_positive_proton": {"on": "N", "ωB97M-V_charge_e": 0.31, "B3LYP-D4_bond_length_Å": 1.021}, "ωB97M-V_most_negative_donor's_charge_e": -0.87, "ωB97M-V_levels_eV": {"highest filled": -7.599, "lowest empty": 1.267}, "ωB97M-V_dipole_D": 9.91, "ωB97M-V_SMD_solvation_energy_kJ_per_mol": -333.8, "B3LYP-D4_zero_point_energy_kJ_per_mol": 171.4, "symmetry_number": 1, "searched": {"relaxations by the learned potential": 132, "constitutions ranked by DFT": 3, "forms that DFT began to relax": 5}, "its_clusters_with_outer_waters": [{"hydrogen_bonds_given_to_the_outer_waters": 1, "hydrogen_bonds_taken_from_them": 6, "ωB97M-V_charge_on_them_e": -0.44, "ωB97M-V_chemical_potential_less_that_with_no_outer_waters_kJ_per_mol": -36.2}, {"hydrogen_bonds_given_to_the_outer_waters": 0, "hydrogen_bonds_taken_from_them": 6, "ωB97M-V_charge_on_them_e": -0.5, "ωB97M-V_chemical_potential_less_that_with_no_outer_waters_kJ_per_mol": -40.7}, {"hydrogen_bonds_given_to_the_outer_waters": 1, "hydrogen_bonds_taken_from_them": 5, "ωB97M-V_charge_on_them_e": -0.44, "ωB97M-V_chemical_potential_less_that_with_no_outer_waters_kJ_per_mol": -32.3}]}, {"species": "[Ru(C₂H₄NO₂)(H₂O)₄]²⁺", "spin": "doublet", "spins_tried": ["doublet"], "ωB97M-V_⟨S²⟩": 0.753, "coordination_number": 6, "shape": "octahedral", "opposite_each_other": ["H₂O and H₂O", "H₂O and O on N of C₂H₄NO₂", "H₂O and carbonyl O of C₂H₄NO₂"], "bonds_to_the_centre": [{"donor": "O on N of C₂H₄NO₂", "B3LYP-D4_lengths_Å": [1.93], "ωB97M-V_bond_orders": [0.71]}, {"donor": "carbonyl O of C₂H₄NO₂", "B3LYP-D4_lengths_Å": [2.041], "ωB97M-V_bond_orders": [0.43]}, {"donor": "H₂O", "B3LYP-D4_lengths_Å": [2.058, 2.062, 2.098, 2.122], "ωB97M-V_bond_orders": [0.37, 0.36, 0.3, 0.29]}], "ωB97M-V_charges_e": {"Ru": 1.34, "C₂H₄NO₂": -0.21, "H₂O, on average": 0.22}, "ωB97M-V_spin_on_the_centre": 0.81, "the_ligands'_movable_protons_are_on": {"amide N": 1}, "most_positive_proton": {"on": "O", "ωB97M-V_charge_e": 0.452, "B3LYP-D4_bond_length_Å": 0.974}, "ωB97M-V_levels_eV": {"highest filled": -9.401, "lowest empty": -1.149}, "ωB97M-V_dipole_D": 6.04, "ωB97M-V_SMD_solvation_energy_kJ_per_mol": -872.2, "B3LYP-D4_zero_point_energy_kJ_per_mol": 448.1, "symmetry_number": 1, "searched": {"relaxations by the learned potential": 528, "constitutions ranked by DFT": 40, "forms that DFT began to relax": 15}, "B3LYP-D4_harmonic_wavenumbers_cm⁻¹": "81i 50 103 115 137 139 148 153 158 174 178 184 193 241 296 316 348 389 413 421 430 494 519 526 530 544 576 620 633 703 749 752 764 806 995 1035 1037 1068 1315 1367 1412 1426 1522 1582 1588 1595 1596 1599 3051 3138 3170 3562 3701 3705 3716 3718 3776 3779 3789 3793", "B3LYP-D4_atoms_Å": "Ru 0.000 0.000 0.000; C -0.425 2.794 3.142; C -0.283 2.014 1.882; O -0.178 0.739 1.894; N -0.266 2.623 0.709; O -0.143 1.876 -0.433; H -1.334 2.458 3.665; H -0.488 3.872 2.947; H 0.439 2.583 3.790; O 0.232 -0.635 -2.011; O -2.039 -0.260 -0.103; O 0.176 -2.022 0.532; O 2.051 0.158 0.140; H -0.344 3.632 0.570; H -0.320 -1.394 -2.268; H 0.042 0.059 -2.666; H -2.469 0.061 -0.915; H -2.544 0.105 0.646; H -0.206 -2.280 1.389; H -0.118 -2.685 -0.117; H 2.440 -0.155 0.977; H 2.558 -0.257 -0.581", "its_clusters_with_outer_waters": [{"hydrogen_bonds_given_to_the_outer_waters": 9, "hydrogen_bonds_taken_from_them": 3, "ωB97M-V_charge_on_them_e": 0.63, "B3LYP-D4_bonds_to_the_centre_Å": {"O on N of C₂H₄NO₂": [1.947], "carbonyl O of C₂H₄NO₂": [2.058], "H₂O": [2.051, 2.072, 2.08, 2.12]}, "ωB97M-V_chemical_potential_less_that_with_no_outer_waters_kJ_per_mol": -48.9}], "the_first_cluster's_B3LYP-D4_atoms_Å": "Ru 0.000 0.000 0.000; C -0.374 3.137 2.822; C -0.133 2.223 1.672; O -0.150 0.947 1.820; N 0.107 2.703 0.469; O 0.334 1.833 -0.566; H -1.356 2.906 3.261; H -0.340 4.190 2.514; H 0.395 2.954 3.589; O 0.188 -0.785 -1.960; O -2.025 0.309 -0.312; O -0.423 -1.935 0.636; O 1.991 -0.343 0.352; H -0.062 3.675 0.164; H -0.331 -1.633 -2.049; H -0.151 -0.147 -2.641; H -2.214 1.116 -0.874; H -2.545 0.392 0.549; H -1.032 -1.997 1.428; H -0.764 -2.516 -0.092; H 2.187 -0.825 1.214; H 2.461 -0.804 -0.395; O 2.466 -1.528 2.664; H 2.406 -2.493 2.590; H 1.706 -1.264 3.238; O -1.901 -1.865 2.824; H -1.207 -1.534 3.440; H -2.276 -2.688 3.221; O -2.942 -4.149 3.928; H -3.904 -4.108 4.052; H -2.801 -4.939 3.382; O -1.223 -3.010 -1.679; H -1.142 -3.901 -2.097; H -2.160 -2.709 -1.768; O 0.243 -0.614 3.993; H 0.290 -0.191 4.863; H 0.090 0.109 3.340; O -1.113 4.753 -1.017; H -1.585 3.991 -1.423; H -0.668 5.195 -1.755; O -1.008 -5.492 -2.824; H -0.735 -6.174 -2.189; H -0.351 -5.546 -3.536; O -3.298 0.312 1.973; H -2.895 -0.508 2.357; H -4.244 0.118 1.884; O 2.891 -1.415 -1.921; H 3.042 -2.373 -1.923; H 1.954 -1.301 -2.194; O -0.688 1.098 -3.701; H 0.061 1.643 -3.994; H -1.085 0.757 -4.519; O -2.367 2.393 -1.938; H -1.821 2.014 -2.668; H -3.259 2.496 -2.304; O -3.591 -1.673 -1.587; H -3.917 -1.311 -2.426; H -3.084 -0.940 -1.175"}], "run_times": ["a search by a learned potential (OrbMol-v2, with a cheap continuum), with single points by B3LYP-D4 in C-PCM water in PySCF, 6 runs (3 to 25 atoms): 18 to 706 s each on 8 vCPUs (AMD EPYC, Intel Xeon).", "relaxation of the likeliest forms by B3LYP-D4 in C-PCM water, in PySCF, 3 runs (19 to 22 atoms): 318 to 863 s each on 8 vCPUs (AMD EPYC).", "a search by a learned potential (OrbMol-v2, with a cheap continuum), with single points and forces by B3LYP-D4 in C-PCM water in PySCF, 2 runs (19 to 25 atoms): 160 to 1,392 s each on 8 vCPUs (Intel Xeon).", "relaxation of the likeliest forms by B3LYP-D4 in C-PCM water, in PySCF, 2 runs (3 to 9 atoms): 17 to 93 s each on 4 vCPUs (AMD EPYC).", "vibrations by B3LYP-D4 in C-PCM water, in PySCF, 2 runs (3 to 9 atoms): 5 to 78 s each on 4 vCPUs (AMD EPYC).", "def2-TZVPD single points in PySCF, in four functionals in SMD water, and in ωB97M-V also in C-PCM and a vacuum, 10 runs (3 to 25 atoms): 11 to 1,537 s each on 4 vCPUs (AMD EPYC, Intel Xeon).", "vibrations by B3LYP-D4 in C-PCM water, in PySCF, 2 runs (19 to 22 atoms): 388 to 719 s each on 16 vCPUs (AMD EPYC, Intel Xeon).", "a search of outer waters by a learned potential (OrbMol-v2, with a cheap continuum), 7 runs (45 to 58 atoms): 548 to 1,366 s each on 32 vCPUs (AMD EPYC, Intel Xeon).", "relaxation with outer waters by B3LYP-D4 in C-PCM water, in PySCF, 6 runs (45 to 55 atoms): 531 to 1,447 s each on 16 vCPUs (AMD EPYC, Intel Xeon).", "vibrations with outer waters by B3LYP-D4 in C-PCM water, in PySCF, 16 runs (45 to 58 atoms): 1,461 to 2,517 s each on 32 vCPUs (AMD EPYC, Intel Xeon).", "def2-TZVPD single points in PySCF, in three functionals in SMD water, 6 runs (45 to 55 atoms): 572 to 2,246 s each on 16 vCPUs (AMD EPYC, Intel Xeon).", "relaxation of the likeliest forms by B3LYP-D4 in C-PCM water, in PySCF, 2 runs (25 atoms): 690 to 1,391 s each on 16 vCPUs (AMD EPYC).", "relaxation with outer waters by B3LYP-D4 in C-PCM water, in PySCF (58 atoms): 1,024 s on 32 vCPUs (AMD EPYC).", "def2-TZVPD single points in PySCF, in three functionals in SMD water (58 atoms): 1,596 s on 32 vCPUs (Intel Xeon)."]}